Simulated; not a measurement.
{"formula": "La2Au2In", "space_group": "P4/mbm", "property": "plasma frequency and Fermi velocity", "method": {"name": "r²SCAN", "program": "The DFT code and BoltzTraP2 26.3.1", "known_error": "In our tests on 28 metals, its plasma frequencies missed the measured ones by 13% in the median and were mostly too high, most of all in the magnets Fe and FeSn, at 1.7 and 2.6 times the measured."}, "notes": ["BoltzTraP2 interpolated the bands from 3447 irreducible k-points. The sums over the Fermi surface are at 300 K, without spin–orbit coupling. The plasma frequency is Drude's, unscreened. All electrons are taken to have one mean free path λ, which isn't calculated. Correlations that make electrons heavier are left out."], "values": {"plasma_frequency_eV": 3.76, "rms_fermi_velocity_1e5_m_per_s": 4.57, "resistivity_times_mean_free_path_1e-16_ohm_m2": 16.9, "lowest_plasma_frequency_eV": 3.33, "highest_plasma_frequency_eV": 4.48, "resistivity_times_mean_free_path_along_best_axis_1e-16_ohm_m2": 12.9, "resistivity_times_mean_free_path_along_worst_axis_1e-16_ohm_m2": 20.0}, "structure": {"cell": {"a": 8.183, "c": 3.994}, "sites": [["La", "4g", 0.1748, 0.6748, 0], ["Au", "4h", 0.3739, 0.8739, 0.5], ["In", "2b", 0, 0, 0.5]], "relaxed_in": "r²SCAN", "starting_structure": "a calculated one from the Alexandria database"}, "ground_state": {"method": "r²SCAN", "program": "dft", "energy_above_hull_meV_per_atom": 0, "magnetic_order": "none"}, "notes_on_the_results": {"notes": ["The plasma frequency is 3.33 eV in the ab plane and 4.48 along c, with a root mean square of 3.76. On their own k-mesh, these sums have 0.69 states per eV and atom at the Fermi level.", "The resistivity times λ is 20.0 × 10⁻¹⁶ Ω m² in the ab plane and 12.9 along c, with a harmonic mean of 16.9."]}, "run_times": {"this_property": ["r²SCAN single point with band energies (10 atoms, 160 k-points, bands at 42 k-points): 25 s on 4 vCPUs (AMD EPYC).", "r²SCAN single point with band energies, 12 runs (10 atoms, 160 k-points): from 14 s (bands at 96 k-points) to 60 s (bands at 1,290 k-points) on 16 vCPUs (AMD EPYC), summing to 6.2 min.", "BoltzTraP2, band interpolation and Boltzmann transport, 5 runs (10 atoms, 8 bands): from 3 s (42 irreducible k-points) to 15 s (1,290 irreducible k-points) on 4 vCPUs (Intel Xeon), summing to 29 s.", "BoltzTraP2, band interpolation and Boltzmann transport (10 atoms, 8 bands, 3,447 irreducible k-points): 67 s on 32 vCPUs (AMD EPYC).", "Together these used 2.3 vCPU-hours."]}}